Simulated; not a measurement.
{"formula": "Sr6N2Te3", "space_group": "R-3c", "property": "lattice thermal conductivity", "of": {"temperature_K": 600}, "method": {"name": "the phonons' Boltzmann equation with three-phonon, four-phonon and isotope scattering, and wave-like tunnelling between branches, on forces from r²SCAN+rVV10", "program": "The DFT code, phono3py 4.13 and FourPhonon 1.3, with our own scripts for the force constants", "known_error": "In our test of r²SCAN near 300 K on 7 crystals with such strongly damped phonons, it was typically a factor of 1.4 from the measured value, and mostly too low."}, "notes": ["The crystal is taken as perfectly ordered, and any mixing of its elements on one kind of site, as in a solid solution, would usually lower the conductivity, and greatly if their masses differ widely.", "The conductivity is a mean over directions, for the perfect lattice as it is at 0 K, whether or not that survives to this temperature.", "The force constants were fitted to the forces in 64 randomly displaced supercells, with Born charges found by perturbation theory with r²SCAN.", "The strongest bonds set the cubic forces' share, which says little of a loosely held atom.", "The carriers' medians are weighted by the heat that each mode carries, and that of the free path needn't be the product of the other two. These medians follow whichever modes still carry the heat, so more scattering can raise them.", "Branches are counted from the lowest at each wavevector.", "The phonons' mesh has 375 wavevectors, and a listed mode's share of the heat is that of all its equivalent wavevectors together. The modes nearest Γ also stand for the longer waves that the mesh misses, so their shares, and those of the lowest frequencies, depend on the mesh.", "Tunnelling between branches is in the conductivity, and is left out of the shares of the heat and of the medians.", "Wavevectors q are in the reciprocal axes of the conventional cell.", "The values leave out spin–orbit coupling.", "The remaining notes are on the crystal's structure and ground state.", "The gap in r²SCAN+rVV10 is typically 20 to 30% too narrow, by our tests."], "caution": "Some of these results are doubtful; see the notes after them.", "structure": {"cell": {"a": 12.637, "c": 13.842}, "sites": [["Sr", "36f", 0.0253, 0.1638, 0.3807], ["N", "6a", 0, 0, 0.25], ["N", "6b", 0, 0, 0], ["Te", "18e", 0.3799, 0, 0.25]], "relaxed_in": "r²SCAN+rVV10", "starting_structure": "a guess, made by putting other elements into another crystal's structure, and relaxing or resizing it with learned potentials"}, "values": {"conductivity_W_per_m_K": 0.91, "conductivity_by_axis_W_per_m_K": {"a": 0.8, "b": 0.8, "c": 1.1}, "isotopically_pure_conductivity_W_per_m_K": 0.91, "conductivity_in_100_nm_grains_W_per_m_K": 0.8, "conductivity_by_axis_within_one_100_nm_grain_W_per_m_K": {"a": 0.69, "b": 0.69, "c": 1.0}, "frequency_below_which_heat_is_carried_in_100_nm_grains_cm-1": {"50%": 43, "90%": 149}, "percent_of_heat_by_the_lowest_three_branches_in_100_nm_grains": 61, "lattice_thermal_diffusivity_mm2_per_s": 0.64, "isochoric_heat_capacity_MJ_per_m3_K": 1.41, "heat_carriers": {"median_free_path_nm": 11, "median_speed_km_per_s": 2.2, "median_lifetime_ps": 4.4, "percent_of_heat_capacity_that_carries_half_the_heat": 0.86}, "frequency_below_which_heat_is_carried_cm-1": {"50%": 38, "90%": 138}, "percent_of_heat_by_frequency_cm-1": {"0 to 50": 66, "50 to 100": 16, "100 to 150": 10, "150 to 200": 2, "200 to 250": 0, "250 to 300": 2, "over 300": 5}, "percent_of_heat_by_branch": {"1": 19, "2": 24, "3": 24, "4": 1, "5": 1, "6": 1, "7 to 66": 30}, "modes_that_carry_the_most_heat": [{"branch": 3, "at": "q = (1/5, 0, 0)", "equivalent_wavevectors": 6, "frequency_cm-1": 25, "speed_km_per_s": 4.0, "lifetime_ps": 13, "percent_of_heat": 6.4}, {"branch": 2, "at": "q = (1/5, 0, 0)", "equivalent_wavevectors": 6, "frequency_cm-1": 15, "speed_km_per_s": 2.4, "lifetime_ps": 22, "percent_of_heat": 3.9}, {"branch": 1, "at": "q = (1/5, 0, 0)", "equivalent_wavevectors": 6, "frequency_cm-1": 13, "speed_km_per_s": 2.1, "lifetime_ps": 21, "percent_of_heat": 2.9}, {"branch": 3, "at": "q = (1/5, 0, 1/5)", "equivalent_wavevectors": 6, "frequency_cm-1": 30, "speed_km_per_s": 3.6, "lifetime_ps": 8.1, "percent_of_heat": 2.7}, {"branch": 2, "at": "q = (1/5, 0, 1/5)", "equivalent_wavevectors": 6, "frequency_cm-1": 21, "speed_km_per_s": 2.7, "lifetime_ps": 14, "percent_of_heat": 2.5}, {"branch": 3, "at": "q = (0, 0, 1/5)", "equivalent_wavevectors": 2, "frequency_cm-1": 22, "speed_km_per_s": 4.3, "lifetime_ps": 16, "percent_of_heat": 2.5}, {"branch": 2, "at": "q = (0, 1/5, 1/5)", "equivalent_wavevectors": 6, "frequency_cm-1": 21, "speed_km_per_s": 2.6, "lifetime_ps": 14, "percent_of_heat": 2.5}, {"branch": 3, "at": "q = (0, 1/5, 1/5)", "equivalent_wavevectors": 6, "frequency_cm-1": 30, "speed_km_per_s": 3.6, "lifetime_ps": 7.0, "percent_of_heat": 2.3}], "heat_capacity_weighted_anharmonic_linewidth_percent_of_frequency": 6.0, "cubic_forces_at_classical_thermal_displacements_percent_of_harmonic": 23, "four_phonon_percent_of_heat_carrying_phonons_scattering": 13, "tunnelling_percent_of_conductivity": 28}, "ground_state": {"method": "r²SCAN+rVV10", "program": "dft", "energy_above_hull_meV_per_atom": 0, "magnetic_order": "none"}, "notes_on_the_results": {"notes": ["The conductivity would be 13% higher without four-phonon scattering, and unchanged in the relaxation-time approximation.", "Our own correction for the longest sound waves, which phono3py's mesh samples poorly, gives 10% of the conductivity.", "The grains' walls are taken to scatter every phonon. The conductivity in grains includes 0.25 W/(m K) of tunnelling, which was calculated again with the walls' scattering added to the modes' widths. The values by axis within one grain include tunnelling.", "Tunnelling isn't calculated again for the mean values without four-phonon scattering and with one isotope of each element, but is held at 0.25 W/(m K).", "By the fitted force constants, the lowest optical mode at Γ is 59 cm⁻¹, with 58% of its kinetic energy on Sr and 41% on Te; and the lowest mode of the waves that double the cell, at q = (1/2, 0, 1/2), is 40 cm⁻¹, moving the atoms mostly perpendicular to c, with 57% of its kinetic energy on Sr and 41% on Te. A mode can be low because its atoms are heavy, so these shares needn't show which atom is held most loosely.", "At 600 K its phonons are strongly damped. Heat then also shifts their frequencies, which is left out, and can change the value by a third or more.", "A separate calculation of its harmonic spectrum, by frozen waves, found no imaginary mode at its own wavevectors."]}, "run_times": {"this_property": ["Drawing of randomly displaced supercells: 2 s on 4 vCPUs (Intel Xeon).", "r²SCAN+rVV10 single point, 66 runs: from 7 s (66 atoms, 2 k-points) to 68 s (110 atoms, 4 k-points) on 16 vCPUs, summing to 27 min.", "r²SCAN+rVV10 single point, 2 runs (66 atoms, 1 k-point): 55 s each on 4 vCPUs (Intel Xeon).", "r²SCAN DFPT permittivity and Born charges with their ground state (22 atoms, 32 k-points, further k-points of its own for the field's response): 31 s on 16 vCPUs (AMD EPYC).", "phono3py and FourPhonon, phonon Boltzmann transport with three-phonon scattering and randomly sampled four-phonon processes, after a fit of force constants to given forces (22 atoms, 375 three-phonon q-points): 5.1 min on 16 vCPUs (AMD EPYC).", "Together these used 8.8 vCPU-hours."]}}